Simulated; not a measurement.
{"formula": "TaRhSn", "space_group": "F-43m", "property": "quasiparticle band gap", "method": {"name": "G₀W₀ from r²SCAN with the DFT code's correction for the incomplete basis, without phonons or spin–orbit coupling, but for the values that name the coupling", "program": "The DFT code, with the basis correction from", "known_error": "In our tests on 13 compounds of Ru, Pd, Os, Ir or Pt, G₀W₀ from r²SCAN with the basis correction and the self-energy's diagonal alone missed 8 measured band gaps by 0.1 eV on average (by 13% in the median) and by 0.3 at worst, and was too wide in 5 and too narrow in 3. It lay from 0.12 eV below to 0.54 eV above the 5 measured optical gaps, which excitons can lower, and differed from them by 10% in the median. Spin–orbit coupling was included in those tests. No compound of Rh was in those tests."}, "notes": ["For the gap with spin–orbit coupling, each band edge is moved as the coupling moves it in r²SCAN."], "values": {"band_gap_eV": 1.37, "gap_type": "indirect", "valence_top_at": "Γ", "conduction_bottom_at": "X", "least_direct_gap_eV": 1.81, "least_direct_gap_at": "X", "numerical_error_eV": 0.26, "quasiparticle_weight_at_valence_top": 0.76, "quasiparticle_weight_at_conduction_bottom": 0.75, "gap_between_the_same_states_in_r²SCAN_eV": 1.22, "gap_between_the_same_states_with_bare_exchange_eV": null, "band_gap_with_spin_orbit_eV": 1.27, "least_direct_gap_with_spin_orbit_eV": 1.59}, "structure": {"cell": {"a": 6.155}, "sites": [["Ta", "4a", 0, 0, 0], ["Rh", "4c", 0.25, 0.25, 0.25], ["Sn", "4b", 0.5, 0.5, 0.5]], "relaxed_in": "r²SCAN", "starting_structure": "a calculated one from the Materials Project"}, "ground_state": {"method": "r²SCAN", "program": "dft", "energy_above_hull_meV_per_atom": 0, "band_gap_eV": 1.22, "band_gap_with_spin_orbit_eV": 1.12, "magnetic_order": "none"}, "notes_on_the_results": {"notes": ["On 343 k-points, with the screening and the empty bands cut off at 100 eV, G₀W₀'s gap is an unconverged 1.44 eV between the final edge states. Extrapolating the mesh, from 128 and 343 points, changes that by 0.00 eV. The DFT code's own correction for the incomplete basis, taken from two further runs on that finer mesh, one without it and one with it and with the program's own choice of bands and screening cutoff, changes it by −0.07 eV. An edge lies between the mesh's points, where the correction is interpolated. The numerical error is about ±0.26 eV, mostly from the basis. The basis's share of that error isn't measured for this crystal, but is taken as 40% of the correction, and at least 0.25 eV.", "An edge lies at a k-point that only the coarser mesh has, so the gap with bare exchange isn't given.", "The compact d levels of Rh converge very slowly with the basis in GW, so where they form a band edge, the gap rests on the DFT code's correction for that basis, and may be off by a few tenths of an eV. Its accuracy isn't established for Rh, where the error may be larger.", "As is usual, this G₀W₀ takes only the self-energy's diagonal, and linearises the quasiparticle equation. The weights Z are from the runs without the basis correction.", "The DFT code gives the quasiparticle levels and their correction for the basis, and our own scripts extrapolate them in k-points and interpolate them onto a denser mesh of k-points."]}, "run_times": {"this_property": ["G₀W₀@r²SCAN quasiparticle energies with their ground state, 2 runs (3 atoms, 154 bands, 100 eV screening cutoff): 13 s (128 k-points) and 40 s (7×7×7 k-mesh) on 4 vCPUs (Intel Xeon).", "r²SCAN single point with band energies (3 atoms, 6×6×6 k-mesh, bands at 19 k-points): 3 s on 4 vCPUs (AMD EPYC).", "G₀W₀@r²SCAN quasiparticle energies without the basis correction, with their ground state (3 atoms, 7×7×7 k-mesh, 154 bands, 100 eV screening cutoff): 34 s on 4 vCPUs (Intel Xeon).", "G₀W₀@r²SCAN quasiparticle energies with the basis correction, with their ground state (3 atoms, 7×7×7 k-mesh, 115 bands, 100 eV screening cutoff): 39 s on 4 vCPUs (Intel Xeon).", "r²SCAN+SOC single point with band energies (3 atoms, 6×6×6 k-mesh, with a search for the band edges over many further k-points): 12 s on 4 vCPUs (Intel Xeon).", "Together these used 9.4 vCPU-minutes."]}}